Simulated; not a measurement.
{"material": "amorphous Ge₄₂As₂₄Se₃₄", "nominal_atomic_percent": {"As": 24.0, "Ge": 42.0, "Se": 34.0}, "how_its_cells_were_made": "A learned potential (a NEP) cooled 6 melts of about 100 atoms (starting temperature 1200 K) at 0.7 K/ps, under 0.3 GPa, and another, PET-MAD, annealed them. VASP, in r²SCAN+rVV10 without spin, then relaxed each glass's atoms and volume at 0 K. The melts were cooled under a load, which was chosen to bring six trial glasses near their measured densities. So fast a quench leaves more disorder than a real glass has, and the composition may really crystallise or unmix.", "cell": "Number 5 of 6. One cell's values scatter about the glass's.", "atoms_in_the_cell": {"As": 24, "Ge": 42, "Se": 34}, "structure": {"method": "A learned potential's quench, last relaxed in r²SCAN+rVV10 by our DFT code.", "cubic_cell_side_angstrom": 13.608, "positions_angstrom": {"As": [[7.81, 8.47, 10.37], [12.05, 9.73, 11.05], [11.57, 0.16, 11.12], [10.56, 6.17, 10.92], [5.14, 2.41, 7.85], [5.39, 6.49, 8.43], [1.86, 13.06, 6.17], [6.99, 10.19, 8.8], [7.7, 5.88, 7.8], [5.32, 2.9, 11.88], [12.69, 2.75, 0.54], [10.56, 3.42, 13.1], [12.47, 1.55, 4.41], [11.6, 0.09, 2.66], [5.79, 4.95, 4.89], [9.66, 7.0, 13.1], [1.84, 12.82, 2.46], [3.59, 9.98, 6.61], [10.01, 12.97, 12.82], [1.59, 12.23, 11.57], [4.8, 1.07, 5.85], [9.55, 1.44, 2.47], [0.95, 11.97, 9.21], [1.54, 0.65, 8.3]], "Ge": [[2.64, 5.84, 0.21], [8.33, 5.17, 10.1], [11.02, 2.61, 10.86], [10.27, 8.45, 9.84], [4.7, 2.91, 0.62], [1.27, 8.89, 12.51], [11.15, 10.73, 13.05], [3.48, 0.19, 10.96], [2.36, 2.78, 3.36], [7.21, 0.59, 5.53], [1.17, 0.82, 4.25], [4.7, 2.87, 4.19], [11.03, 8.76, 7.4], [9.31, 9.33, 0.19], [6.34, 5.09, 11.74], [6.98, 0.89, 11.51], [9.64, 5.98, 2.89], [7.65, 10.09, 12.19], [0.95, 6.4, 9.84], [12.32, 3.63, 2.98], [8.99, 9.55, 2.64], [13.17, 3.29, 9.79], [6.89, 3.79, 6.78], [13.42, 12.94, 0.98], [10.53, 12.28, 4.4], [5.59, 8.73, 7.46], [1.69, 2.73, 11.15], [1.08, 3.99, 13.25], [8.71, 1.83, 0.13], [4.07, 6.25, 11.8], [6.19, 0.49, 9.04], [3.7, 9.99, 3.07], [3.02, 7.77, 5.61], [12.14, 11.74, 9.66], [0.23, 5.02, 5.88], [11.31, 13.29, 6.57], [8.39, 13.12, 3.58], [7.41, 6.03, 0.14], [4.07, 5.71, 6.45], [5.41, 9.48, 13.12], [0.15, 0.57, 12.34], [0.1, 9.27, 7.23]], "Se": [[4.2, 10.97, 0.93], [0.07, 6.61, 12.02], [0.94, 4.72, 3.27], [10.53, 11.18, 7.95], [4.1, 7.7, 3.52], [5.19, 13.22, 12.62], [10.88, 10.0, 3.98], [4.32, 12.55, 8.99], [2.35, 4.09, 6.77], [11.25, 6.61, 1.23], [4.91, 11.02, 4.86], [7.81, 13.11, 7.55], [8.2, 7.62, 3.83], [6.28, 7.93, 1.09], [1.44, 10.65, 3.47], [1.72, 8.39, 8.91], [9.0, 2.88, 9.61], [8.54, 2.59, 5.54], [3.94, 8.66, 11.35], [2.91, 4.94, 10.04], [7.85, 9.23, 6.73], [4.41, 5.04, 1.64], [2.39, 2.1, 0.95], [12.78, 5.42, 8.59], [0.61, 7.51, 5.4], [5.78, 1.69, 2.38], [13.1, 1.86, 7.87], [12.97, 10.59, 0.96], [8.0, 4.51, 1.88], [7.42, 11.35, 2.32], [8.54, 12.04, 11.11], [1.81, 7.85, 1.1], [11.03, 5.11, 4.58], [13.33, 11.98, 5.89]]}}, "density": {"method": "The volume that VASP's r²SCAN+rVV10 gave after the learned potential's quench.", "known_error": "It was about 4% under the measured density in 32 chalcogenide glasses and films.", "g_per_cm3": 4.96}, "thermal_conductivity": {"method": "Calculated by the harmonic theory of Allen and Feldman, in r²SCAN+rVV10 without spin, by our plane-wave PAW DFT code. That relaxed the cell's atoms again at its volume, to 0.003 eV/Å, and found its force constants by perturbation theory, at 300 eV and Γ. They were interpolated to 4×4×4 wavevectors. The long-ranged forces of the Born charges are left out in this cell, where the filled and empty levels at that k-point, which may be a defect's, lie within 0.5 eV, and the levels there are smeared by 0.05 eV. A mode's diffusivity sums its couplings to the others by the heat flux, and we gave that sum's delta function a Gaussian's standard deviation of 0.44 meV, which is four spacings of the lower half of the modes. The modes have Bose–Einstein statistics, and the structure is frozen at every temperature. Anharmonicity, the long free paths of sound waves, any electrons' heat and a film's interfaces are left out.", "known_error": "It usually reads low, and it failed its check on changes. For about 35 chalcogenide glasses and films at room temperature, it gave a median of about 0.75 of the measured value, and 0.6 to 1.15 for eight in ten. Most bulk selenides read about 0.7, as did Ge₂Sb₂Te₅, the best-measured film, while one laboratory's films and two Te-rich glasses mostly read high. It followed the changes among bulk Ge–Ga–Se glasses, but among like tellurides it did worse than assuming none. Other temperatures are unchecked, and many such glasses soften or crystallise below 600 K.", "at_300_k_w_per_m_k": 0.221, "along_x_y_and_z_at_300_k_w_per_m_k": [0.213, 0.212, 0.236], "by_temperature_w_per_m_k": {"100 K": 0.196, "150 K": 0.21, "200 K": 0.216, "250 K": 0.219, "300 K": 0.221, "400 K": 0.222, "500 K": 0.223, "600 K": 0.224}}, "run_times": ["r²SCAN+rVV10 relaxation, perturbation theory and Allen–Feldman sums in our DFT code (100 atoms): 812 s on 16 vCPUs (AMD EPYC)."]}